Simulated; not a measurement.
{"formula": "GaCr(BO3)2", "space_group": "R-3", "property": "surface energy and band edges", "of": {"face": "(1 0 -1 4)", "termination": "2 O, with GaCrB2O2 at 0.80 Å beneath it as cut"}, "method": {"name": "r²SCAN+U (U = 1 eV on Cr) on a slab, with HSE06 for the band edges that are marked so", "program": "dft", "known_error": "Magnets with a gap are untested, and on ten faces of other crystals ionisation energies were on average 0.8 eV too low in r²SCAN and 0.4 eV off in HSE06, and up to 1.7 and 1.1 too low. No slab in those tests had a U."}, "notes": ["The slab was started in the crystal's magnetic order, and no other was tried at the face.", "The band edges are the crystal's own, and leave out the face's states in the gap.", "The moments are sizes, for each element's outermost atoms, however deep those lie. Each is within a sphere whose radius is about 0.4 of its atom's shortest bond, so a change in that bond at the face changes the value by that alone.", "The cut breaks 6.1 Cr–O (2.01 Å) and 6.1 Ga–O (1.99 Å) bonds per nm², for the two new faces together.", "With a U, the d or f electrons at a face may have several states, and no other was sought.", "The slab is bare and stoichiometric. A learned potential (PET-OMat) chose its cut and starting positions, from which r²SCAN+U relaxed it, with its middle held. A reconstruction may have been missed.", "The remaining notes are on the crystal's structure and ground state.", "In our tests on oxides, the gap in r²SCAN with a U missed measured ones by 0.5 eV on average, and was about as often too wide as too narrow.", "r²SCAN+U can choose the wrong magnetic order, or give one to a crystal that really has none."], "structure": {"cell": {"a": 4.579, "c": 14.253}, "sites": [["Ga", "3a", 0, 0, 0], ["Cr", "3b", 0, 0, 0.5], ["B", "6c", 0, 0, 0.2505], ["O", "18f", 0.0011, 0.3011, 0.7495]], "relaxed_in": "r²SCAN+U (U = 1 eV on Cr)", "starting_structure": "a calculated one from the Alexandria database", "slab": {"atoms": 60, "thickness_A": 15.9, "surface_cell": {"a": 4.58, "b": 7.11, "gamma": 90.0}}}, "values": {"surface_energy_J_per_m2": 1.05, "ionisation_energy_eV": 7.45, "electron_affinity_eV": 3.92, "ionisation_energy_hse06_eV": 8.41, "electron_affinity_hse06_eV": 3.35, "gap_at_face_eV": 2.39, "filled_surface_states_above_valence_top_eV": 0.36, "empty_surface_states_below_conduction_bottom_eV": 0.78, "tensile_surface_stress_averaged_over_directions_N_per_m": 1.9, "outer_atoms_move_out_from_slab_middle_A": {"O": -0.03}, "moment_within_spheres_of_topmost_atoms_μB": {"Cr": 2.39}, "their_moment_within_spheres_in_the_crystal_μB": {"Cr": 2.48}}, "ground_state": {"method": "r²SCAN+U", "program": "dft", "energy_above_hull_meV_per_atom": 0, "magnetic_order": "ferromagnetic"}, "run_times": {"this_property": ["The learned potential PET-OMat, first guess at the structure, which DFT may not use (10 atoms): 9 s on 4 vCPUs (AMD EPYC).", "The learned potential PET-OMat, screening and relaxations of candidate slabs, 3 runs (at most 96 atoms): from 64 s (1 face) to 5.1 min (13 faces) on 16 vCPUs, summing to 7.5 min.", "r²SCAN+U relaxation in a fixed cell, 8 runs (spin-polarised, cell with vacuum): from 19 s (30 atoms, 12 k-points, 6 steps) to 55 s (80 atoms, 9 k-points, 6 steps) on 16 vCPUs (AMD EPYC), summing to 4.2 min.", "r²SCAN+U single point, 12 runs (spin-polarised, cell with vacuum): from 11 s (30 atoms, 9 k-points) to 67 s (80 atoms, 12 k-points) on 16 vCPUs, summing to 5.3 min.", "r²SCAN+U single point, 3 runs (10 atoms, spin-polarised): from 12 s (140 k-points) to 19 s (132 k-points) on 4 vCPUs (AMD EPYC), summing to 46 s.", "r²SCAN+U single point with band energies, 4 runs (spin-polarised, cell with vacuum): from 70 s to 1.7 min (both of those: 50 atoms, 20 k-points, bands at 38 k-points) on 16 vCPUs, summing to 5.6 min.", "r²SCAN+U single point with band energies, 2 runs (10 atoms, bands at 1 k-point, spin-polarised): 6 s (4×4×4 k-mesh) and 9 s (98 k-points) on 4 vCPUs (AMD EPYC).", "HSE06 single point with band energies (10 atoms, 4×4×4 k-mesh, bands at 3 k-points, spin-polarised): 17 s on 16 vCPUs (AMD EPYC).", "HSE06 single point, 4 runs (spin-polarised, cell with vacuum): from 75 s (30 atoms, 9 k-points) to 2.2 min (50 atoms, 6 k-points) on 16 vCPUs, summing to 6.5 min.", "Together these used 7.9 vCPU-hours.", "These runs were for 4 cuts of its faces together."]}}